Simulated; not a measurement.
{"formula": "Cr5Rh6Pt", "space_group": "Immm", "property": "magnetic ground state among collinear orders", "method": {"name": "r²SCAN", "program": "dft", "known_error": "On metals of V to Ni other than oxides and halides in our tests, it told rightly whether a magnet has a net moment or is an antiferromagnet in 82 of 96, made strong magnets' net moments 14% too large on average, and gave moments to 13 of 22 that have no magnetic order. Its competing phases and elements may have used any of our builds. Put on one zero, their energies agreed within 0.13 meV per atom in nine of ten, but about one magnetic run in fifty ended in another state."}, "notes": ["The moments are spins alone, and a site's is that within a sphere whose radius is about 0.4 of its atom's shortest bond.", "A label such as Cr1 counts that element's sites, in the structure's order.", "The values with spin–orbit coupling rest on a further run, with no atom moved and the spins started along c. All the others leave it out.", "r²SCAN puts the magnetic metals Cr, Fe and Co too low in energy beside many of their compounds, so one that has been made can seem unstable, most of all where that element is among its competing phases.", "Plain r²SCAN's moments in the antiferromagnetic metals that we tested were about right where the measured ones are large, but 1 to 2 μB too high where those are about 2 μB or less. Plain r²SCAN also gives moments, small or large, to many metals that have no magnetic order.", "r²SCAN's large moments on Cr made several metals' volumes over 5% too large in our tests."], "caution": "Some of these results are doubtful; see the notes after them.", "values": {"magnetic_order": "antiferromagnetic", "kind_of_order_is_decided_in_this_method": true, "net_moment_μB_per_formula_unit": 0.0, "site_moments_μB": {"Cr1": [2.85, -2.85], "Cr2": [2.88, -2.88], "Cr3": [2.83, -2.83], "Rh1": [0.09, -0.09], "Rh2": [0.05, -0.05], "Pt": [0.13, -0.13]}, "with_spin_orbit": {"sizes_of_spin_moments_μB": {"Cr": 2.86, "Pt": 0.16}}, "without_it_on_the_same_k_points": {"sizes_of_spin_moments_μB": {"Cr": 2.86, "Pt": 0.15}}, "list_of_orders": [{"order": "the ground state's order (spins opposed in all of the Cr1–Cr3 pairs at 2.70 Å, all of the Cr2–Cr3 pairs at 2.73 Å and none at 3.74 Å)", "energy_meV_per_magnetic_atom": -267}, {"order": "spins opposed in half of the Cr1–Cr3 pairs at 2.70 Å, all of the Cr2–Cr3 pairs at 2.73 Å and none at 3.74 Å", "energy_meV_per_magnetic_atom": -166}, {"order": "spins opposed in all of the Cr1–Cr3 pairs at 2.70 Å, all of the Cr2–Cr3 pairs at 2.73 Å and all at 3.74 Å", "energy_meV_per_magnetic_atom": -134}, {"order": "parallel spins", "energy_meV_per_magnetic_atom": 0}]}, "structure": {"cell": {"a": 3.825, "b": 7.479, "c": 11.5}, "sites": [["Cr", "2a", 0, 0, 0], ["Cr", "4i", 0, 0, 0.3351], ["Cr", "4j", 0.5, 0, 0.1656], ["Rh", "4h", 0, 0.2566, 0.5], ["Rh", "8l", 0, 0.2475, 0.167], ["Pt", "2d", 0.5, 0, 0.5]], "relaxed_in": "r²SCAN", "starting_structure": "a calculated one from the Alexandria database"}, "ground_state": {"method": "r²SCAN", "program": "dft", "energy_above_hull_meV_per_atom": 28}, "notes_on_the_results": {"notes": ["By their coarse meshes of k-points, the list's energies can be several meV off.", "Spins are opposed in all of the Cr1–Cr3 pairs at 2.70 Å and in all of the Cr2–Cr3 pairs at 2.73 Å. The spins form alternating (100) layers, 1.9 Å apart.", "This is the lowest state found from 34 collinear starts. The list's distances and energies, per Cr, are from rougher runs with fewer k-points, on one structure close to the final one. With the two compared states relaxed and with the full k-points, this state lies 209 meV per Cr below parallel spins. The list leaves out further states, from −127 up."]}}